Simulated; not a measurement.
{"formula": "MgWO4", "space_group": "P2/c", "property": "the elastic constants, and the bulk, shear and Young's moduli, in a hybrid", "method": {"name": "small strains in a hybrid, starting from the crystal as relaxed in r²SCAN0", "program": "dft", "run_in": "r²SCAN0", "as_run": ["The DFT code strained the relaxed crystal in r²SCAN0. Its stresses are corrected for a coarse k-mesh by runs of r²SCAN."], "in_general": "The crystal is strained slightly along each independent direction, in the hybrid that relaxed it and its own magnetic order. Each cell's atoms are relaxed on a coarse k-mesh, and r²SCAN's change of stress on a fine one corrects for that, except in a magnetic or correlated insulator, or where a strain nearly closes r²SCAN's gap. The moduli are Hill's means at 0 K. The DFT code relaxes the crystal and each strained cell's atoms, and gives the stresses. Our own scripts combine them and fit the constants."}, "notes": ["The DFT code strained the relaxed crystal in r²SCAN0. Its stresses are corrected for a coarse k-mesh by runs of r²SCAN."], "values": {"bulk_modulus_in_GPa": 158, "shear_modulus_in_GPa": 72, "Young's_modulus_in_GPa": 188}, "structure": {"cell": {"a": 4.659, "b": 5.645, "c": 4.892, "beta": 90.56}, "sites": [["Mg", "2e", 0, 0.1719, 0.25], ["W", "2f", 0.5, 0.6829, 0.25], ["O", "4g", 0.2437, 0.1232, 0.5999], ["O", "4g", 0.2847, 0.3928, 0.0629]], "relaxed_in": "r²SCAN0", "starting_structure": "a measured one from the Crystallography Open Database"}, "notes_on_the_results": {"notes": ["Elastic constants in GPa (atoms relaxed under strains of about 1%, x along a and y in the plane of a and b): C₁₁ = 247, C₁₂ = 106, C₁₃ = 109, C₂₂ = 243, C₂₃ = 98.5, C₃₃ = 318, C₄₄ = 82.7, C₅₅ = 98.8, C₆₆ = 47.0, C₁₅ = 11.9, C₂₅ = −4.3, C₃₅ = 26.1, C₄₆ = −25.0.", "A polycrystal, by Hill's mean: bulk modulus 158 GPa, shear modulus 72.4 GPa, Young's modulus 188 GPa, Poisson's ratio 0.30.", "Held at the hybrid's lattice and not its own, and with its atoms relaxed, r²SCAN gives a bulk modulus of 164 GPa and a shear modulus of 72.5 GPa."]}, "run_times": {"this_calculation": ["r²SCAN relaxation in a fixed cell for the elastic constants, 9 runs (12 atoms, 144 k-points): from 13 s (6 steps) to 67 s (8 steps) on 16 vCPUs, summing to 4.3 min.", "r²SCAN0 relaxation in a fixed cell for the elastic constants, 8 runs (12 atoms, 36 k-points): from 53 s to 4.3 min (both of those: 4 steps) on 16 vCPUs, summing to 18 min.", "r²SCAN single point for the elastic constants, 16 runs (12 atoms): from 3 s (36 k-points) to 18 s (144 k-points) on 4 vCPUs, summing to 1.9 min.", "Together these used 6.0 vCPU-hours."]}}